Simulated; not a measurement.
{"formula": "C8H16CuN8Pt", "space_group": "P-1", "property": "refractive index and optical absorption", "method": {"name": "r²SCAN+rVV10 by independent particles, moved to HSE06's gap, without excitons, local fields, phonons or spin–orbit coupling", "program": "dft", "known_error": "We have no test on magnets, and in our tests on 54 other crystals with direct gaps over 1.2 eV, it missed the refractive index measured below the gap by 3% on average."}, "notes": ["In a magnet one shift for all transitions is crude, and those within an ion's own shell, which colour many such crystals, are missing. Local fields would lower the index and the absorption most for light polarised perpendicular to its chains. If p, d or f levels of Pt form a band edge, spin–orbit coupling mixes them, which can brighten a weak or forbidden transition, though not one that parity forbids, and can shrink the spread between polarisations.", "The onsets share the error of HSE06's gap. In our tests on 44 magnetic insulators of 3d metals, HSE06 missed the measured gap, mostly an edge of absorption, by 0.7 eV on average, and was usually too wide.", "Coordinates of k are in the reciprocal axes of the conventional cell.", "The remaining notes are on the crystal's structure and ground state.", "Without a U, the gap in r²SCAN+rVV10 of a compound with moments on an open d shell can be several times too narrow.", "r²SCAN+rVV10 can choose the wrong magnetic order, or give one to a crystal that really has none."], "caution": "The crystal's structure or ground state is in some doubt; see the notes after the results.", "structure": {"cell": {"a": 6.407, "b": 6.986, "c": 8.009, "alpha": 106.79, "beta": 91.11, "gamma": 106.89}, "sites": [["Cu", "1a", 0, 0, 0], ["Pt", "1h", 0.5, 0.5, 0.5], ["C", "2i", 0.2219, 0.0623, 0.7051], ["C", "2i", 0.2942, 0.2728, 0.8469], ["C", "2i", 0.2699, 0.5836, 0.397], ["C", "2i", 0.3996, 0.2291, 0.3097], ["N", "2i", 0.1125, 0.2801, 0.9563], ["N", "2i", 0.1329, 0.6219, 0.3274], ["N", "2i", 0.1572, 0.8977, 0.7924], ["N", "2i", 0.3399, 0.0749, 0.1917], ["H", "2i", 0.0108, 0.7022, 0.1151], ["H", "2i", 0.0709, 0.7567, 0.705], ["H", "2i", 0.0774, 0.052, 0.6246], ["H", "2i", 0.1581, 0.4028, 0.0695], ["H", "2i", 0.2959, 0.8793, 0.8409], ["H", "2i", 0.3339, 0.4006, 0.7882], ["H", "2i", 0.3511, 0.0418, 0.6211], ["H", "2i", 0.4393, 0.2862, 0.9291]], "relaxed_in": "r²SCAN+rVV10", "starting_structure": "a measured one from the Crystallography Open Database"}, "values": {"refractive_index_at_long_wavelengths": 1.69, "electronic_permittivity": 2.86, "refractive_index_at_589_nm": 1.71, "refractive_index_at_589_nm_by_polarisation": {"at 47° from c": 1.62, "at 23° from b": 1.73, "at 44° from c": 1.78}, "birefringence_at_long_wavelengths": 0.154, "birefringence_at_589_nm": 0.161, "abbe_number": 43, "onset_of_direct_absorption_at_1_per_μm_eV": 5.02, "onset_above_band_gap_eV": 1.08, "onset_of_direct_absorption_at_10_per_μm_eV": 6.23, "direct_absorption_at_589_nm_per_μm": 0, "efficiency_of_an_ideal_solar_cell_0.5_μm_thick_by_direct_absorption_percent": 0.0}, "ground_state": {"method": "r²SCAN+rVV10", "program": "dft", "energy_above_hull_meV_per_atom": 154, "magnetic_order": "ferromagnetic", "kind_of_order_is_decided_in_this_method": false}, "notes_on_the_results": {"notes": ["Every transition is moved up by 1.89 eV, which makes the least direct gap 4.14 eV, as in HSE06. The band gap in HSE06 is 3.94 eV, and without a phonon or the flip of a spin nothing is absorbed between the two.", "The transition across r²SCAN+rVV10's least direct gap, at a point near k = (0.06, 0.06, −0.2), is forbidden or nearly so: its Kane energy 2|p|²/m is under 0.01 eV. The first transition at that point whose mean Kane energy is 1 eV or more lies 2.34 eV higher.", "Direct absorption that is under 1 per μm, but can still matter in a thick piece, begins at the least direct gap of 4.14 eV.", "Some polarisation reaches 1 per μm at 4.16 eV, and each has done so by 5.33 eV. But they don't all reach it at once until 5.64 eV.", "Up to 11 eV, the mean ε₂, smoothed, has 5 peaks, of which the lowest in energy and the most prominent are 0.28 at 5.4 eV, 4.0 at 6.6 eV, 3.4 at 9.1 eV and 3.2 at 9.7 eV.", "The remaining notes are on the crystal's structure and ground state.", "Its volume ends 8% smaller than in the measured structure from which it began. The calculation leaves out thermal and zero-point expansion.", "The magnetic order is undecided, since the lowest states are too close to rank with confidence.", "The gap depends on the order: in r²SCAN+rVV10 and on the same k-points, another state, with opposed spins and no net moment, has a gap that is 0.06 eV wider."]}, "run_times": {"this_property": ["HSE06 single point with band energies (34 atoms, 24 k-points, bands at 6 k-points, spin-polarised): 51 s on 16 vCPUs (AMD EPYC).", "r²SCAN+rVV10 single point with independent-particle optics, 2 runs (34 atoms, 144 k-points, spin-polarised): 68 s (1 k-point for the optics, 49 empty bands) and 14 min (86 empty bands) on 16 vCPUs (AMD EPYC).", "Together these used 4.4 vCPU-hours."]}}